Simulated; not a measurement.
{"formula": "Ba2Ag4InGe3", "space_group": "P-4m2", "property": "Bader charges", "method": {"name": "r²SCAN, with Bader's analysis of the density", "program": "our DFT code", "known_error": "In our tests on over 100 crystals, our DFT code's and VASP's mean charges of an element differed by 0.01 e in the median, and by about 0.3 e at most, in perchlorates, where our DFT code's match a calculation with all the electrons."}, "notes": ["Sites are numbered by element in the order of the structure's list, and are given only where an element's atoms differ by 0.05 e or more.", "A Bader charge is not an oxidation state: in a salt it's usually smaller, and in an alloy it also counts how the atoms share the space.", "Our own script averages the atoms' charges, and gives any maximum of the density on a bond between two like atoms of a non-metal or metalloid to those atoms.", "Electrons between the atoms, as in an electride, count as an atom's unless the density has a maximum there."], "values": {"mean_charges_e": {"Ba": 1.28, "Ag": -0.39, "In": 0.19, "Ge": -0.39}, "charges_of_unlike_sites_e": {"Ag1": -0.27, "Ag2": -0.27, "Ag3": -0.51}, "mean_basin_volumes_Å3": {"Ba": 26.5, "Ag": 22.8, "In": 23.9, "Ge": 23.7}}, "structure": {"cell": {"a": 4.604, "c": 11.288}, "sites": [["Ba", "2g", 0, 0.5, 0.239], ["Ag", "1a", 0, 0, 0], ["Ag", "1b", 0.5, 0.5, 0], ["Ag", "2g", 0, 0.5, 0.6403], ["In", "1c", 0.5, 0.5, 0.5], ["Ge", "1d", 0, 0, 0.5], ["Ge", "2g", 0, 0.5, 0.8753]], "relaxed_in": "r²SCAN", "starting_structure": "a calculated one from the Alexandria database"}, "ground_state": {"method": "r²SCAN", "program": "our DFT code", "energy_above_hull_meV_per_atom": 86, "magnetic_order": "none"}, "run_times": {"this_property": ["Our DFT code, r²SCAN single point with Bader charges (10 atoms, 384 k-points): 46 s on 4 vCPUs (AMD EPYC)."]}}